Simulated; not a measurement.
{"property": "core-level binding energies and their shifts (XPS)", "surface": "bare anatase TiO₂(101)", "species": "What this step leaves on the surface.", "step": "Further dissociation, on bare anatase TiO₂(101): first HfCl₄ dissociates at its bond to Cl; and in this step the fragment gives Cl to the face", "equation": "HfCl₃* → HfCl₂* + Cl*", "notation": "A star marks what is bound to the surface.", "molecules": ["HfCl₄, hafnium tetrachloride"], "structure_from": "r²SCAN+rVV10 in our DFT code relaxed it, after a search with a learned potential. In that functional the step's energy is -0.13 eV, where a negative one is downhill. That doesn't show that the step occurs, and the product may have lower forms.", "series": ["Core levels after a step on several surfaces: first HfCl₄ dissociates at its bond to Cl; and in this step the fragment gives Cl to the face, changing the surface", "Core levels after a step on bare anatase TiO₂(101): first MCl₄ dissociates at its bond to Cl; and in this step the fragment gives Cl to the face, changing the central atom M", "Core levels after a step on bare anatase TiO₂(101): first HfL₄ dissociates at its bond to L; and in this step the fragment gives L to the face, changing the ligand L", "Core levels after a step on bare anatase TiO₂(101): HfCl₄ loses one Cl after another, the first as it arrives from the gas, changing the number of ligands already lost"], "slab": "The slab was cut from the bulk crystal, with 4 corrugated layers, of which the lowest is held. Its back is bare and relaxed. Here its cell has 96 O, 48 Ti, Hf and 4 Cl in all, on 1.16 nm², which makes 0.86 of the added species per nm².", "definition": "A binding energy is the energy that takes one electron out of that atom's core shell, with the other electrons relaxed and the nuclei held, as in the main line of an X-ray photoelectron spectrum (XPS). It counts from the clean face's vacuum level, with the substrate's own lines held where they are on the clean face, as spectra are aligned in practice. A measured spectrum counts from the sample's Fermi level, and so lies several eV lower, so it's the distances between the lines here, the substrate's included, that compare with one. A shift is this line less the other, so that a positive one is a higher binding energy. Its initial-state part is the change in the depth of the shell's Kohn–Sham level without a hole, and its final-state part is the rest, which is negative where the hole is better screened. Satellites, multiplets and vibrations are left out.", "method": "Plane-wave PAW DFT in VASP 6.6.1, in r²SCAN, HSE06 and PBEsol, all on that one structure, with a cutoff of 450 eV, real-space projectors, Gaussian smearing of 0.05 eV, the Γ point, and the Coulomb kernel cut off across the vacuum. The PAW files are O, Ti_sv, Hf_sv_GW and Cl_GW. Each energy is the difference of two self-consistent total energies, with and without the hole (ΔSCF). The hole is spherical and has no spin, and the rest of the core is frozen. The runs have no spin. The electron leaves the slab. Our own classical correction turns the thin slab, with a hole in every cell, into a thick solid with one hole. It treats the hole as a charge in a layered dielectric (after Komsa and Pasquarello, Phys. Rev. Lett. 110, 095505, 2013), whose permittivity is the slab's own answer to a field in r²SCAN. With a hole the bands' fillings are held, with few or no empty bands, so VASP's warnings of too few bands and of their order are expected. The energy is minimised until a step gains under 3 meV, or for at most 16 steps (twice, if those still gain over 30), in PBEsol from the ground state's orbitals, and then in each other functional from the last one's. That aims at the state which grows out of the ground state, though where the hole pulls an empty level down, electrons can drift into it. Charges are Bader's, from critic2, and count the hole's own. They're only a rough guide to a shift, since a hole makes its atom's basin swell, and the border between two atoms of one element moves easily. So a species' gain of Bader electrons overstates what the hole draws from the slab, most of all where its atom is bonded to the surface. A bond here is a distance within about 0.4 Å of the sum of two covalent radii.", "scale": "The calculation gives only differences, so each functional is made to match one measured line of each element, which no shift depends on: Hf 4f7/2 at 14.2 eV from the Fermi level in hafnium (as given by the X-Ray Data Booklet), with HSE06 made to match r²SCAN on HfCl4 gas instead; Cl 2p3/2 at 207.39 eV in HCl gas (as given by Beach, 1985); O 1s at 539.9 eV in H2O gas (as given by Ozaki et al., 2016); Ti 2p3/2 at 453.8 eV from the Fermi level in titanium (as given by the X-Ray Data Booklet), with HSE06 made to match r²SCAN on TiCl4 gas instead. ", "known_errors": "Our lab check was on OH, water and small molecules on oxides, half of them on TiO₂. r²SCAN missed 14 measured shifts between two lines of one element in one sample by 0.30 eV on average, or 11% of their mean size (HSE06 by 0.31 eV and PBEsol by 0.29 eV), and by 1.1 at most, and had the right sign in 14 of the 14 of 0.2 eV or more. It missed 4 distances between lines of unlike elements by 0.34 eV on average, or 0.16% (HSE06 by 0.26 eV and PBEsol by 0.53 eV), and by 0.5 at most. That met our own marks. It had no case like this one, with such a species on this sort of substrate, so these values' errors may be larger. A transition metal's own line in a compound is less sure: r²SCAN missed 6 measured shifts of Ti, Cr, Fe and Co between gases by 0.45 eV on average, or 18% (HSE06 by 0.30 eV). The scale of Hf and Ti is set in a metallic crystal, and carries over to other materials less well. On such scales r²SCAN's binding energies of gases were off from measurements by -0.1 to +0.1 eV for Sn, -1.2 to -0.3 eV for Ti, -1.1 to -0.3 eV for Cr, +0.3 to +0.4 eV for Fe and +0.2 to +0.9 eV for Co (at most 0.3%), and no other element was tested. A distance between such a line and another element's has that error too, and shifts between like compounds should be surer. On the molecules by which we chose the PAW files, r²SCAN's shifts differed on average from those of all-electron PySCF, whose whole core relaxes, by 0.04 eV for Hf (2%; 3 molecules; 0.25 eV in the final-state part alone), 0.09 eV for Cl (3%; 7 molecules; 0.03 eV in the final-state part alone), 0.03 eV for O (2%; 8 molecules; 0.05 eV in the final-state part alone) and 0.09 eV for Ti (3%; 3 molecules; 0.10 eV in the final-state part alone). In tests on a few insulators and semiconductors, a line moved by 0.03 eV on average and 0.16 at most with the holes twice as far apart, at the same coverage (21 holes, in PBEsol); by 0.03 eV on average and 0.10 at most with a thicker slab (9 holes, in PBEsol); by 0.01 eV on average and 0.08 at most with a finer k-mesh (15 holes, in PBEsol); by 0.03 eV on average and 0.13 at most with a cutoff of 600 eV and exact projectors (9 holes, in r²SCAN). Between our thin slabs of one compound, the distance of the substrate's own lines from each other varies by up to about 0.4 eV (0.7 in SrTiO₃). No shift of a surface species from a free molecule was checked against measurements, and such a one also has the error of the face's vacuum level. The lines are for this coverage, and include the field of the species in the other cells. In three PBEsol tests outside metals, a quarter of the coverage moved a line by 0.14 to 0.37 eV, or 14 to 27% of the species' change to the vacuum level. A line also depends on its structure: bonds 0.02 Å shorter moved one molecule's Hf 4f by 0.22 eV.", "substrate": {"about": "Its own lines are of a hole on one atom near the clean slab's middle, which is only 6 Å under its outermost atoms, moved by their initial-state shifts to the mean of that element's atoms there.", "binding_energy_eV": {"Ti 2p3/2": {"r²SCAN": 463.4, "HSE06": 463.7, "PBEsol": 462.98}, "O 1s": {"r²SCAN": 535.58, "HSE06": 535.64, "PBEsol": 535.67}}, "electronic_permittivity_in_the_slab's_middle_in_r²SCAN": 5.5, "change_of_the_vacuum_level_from_the_clean_face's_in_r²SCAN_eV": 0.97}, "lines": [{"line": "Hf 4f7/2", "atom": "Hf1", "which_is": "Hf in Cl2Hf, bonded to 2 Cl, and to 4 O of the surface", "atoms_like_it_with_itself": 1, "bond_lengths_ang": {"Cl": [2.34, 2.48], "surface O": [2.03, 2.03, 2.2, 2.24]}, "height_over_the_clean_face's_outermost_heavy_atom_ang": 0.7, "binding_energy_eV": {"r²SCAN": 22.25, "HSE06": 22.28, "PBEsol": 21.86}, "shifts": [{"from": "free HfCl4's Hf bonded to 4 Cl", "eV": {"r²SCAN": -2.02, "HSE06": -1.98, "PBEsol": -2.03}, "initial-state_part_in_r²SCAN_eV": -0.68, "final-state_part_in_r²SCAN_eV": -1.34}], "in_r²SCAN": {"bader_charge_without_and_with_the_hole_e": [2.52, 2.61], "species'_gain_of_bader_electrons_with_the_hole": 0.52, "correction_for_the_hole's_images_already_included_eV": 3.32}}, {"line": "Cl 2p3/2", "atom": "Cl2", "which_is": "Cl, bonded to Ti of the surface", "atoms_like_it_with_itself": 2, "bond_lengths_ang": {"surface Ti": [2.22]}, "height_over_the_clean_face's_outermost_heavy_atom_ang": 1.6, "binding_energy_eV": {"r²SCAN": 203.06, "HSE06": 203.07, "PBEsol": 203.15}, "shifts": [{"from": "free HfCl4's Cl bonded to Hf", "eV": {"r²SCAN": -3.07, "HSE06": -3.08, "PBEsol": -2.99}, "initial-state_part_in_r²SCAN_eV": -1.31, "final-state_part_in_r²SCAN_eV": -1.76}], "in_r²SCAN": {"bader_charge_without_and_with_the_hole_e": [-0.51, 0.1], "species'_gain_of_bader_electrons_with_the_hole": 0.34, "correction_for_the_hole's_images_already_included_eV": 3.33}}, {"line": "Cl 2p3/2", "atom": "Cl3", "which_is": "Cl in Cl2Hf, bonded to Hf, and to Ti of the surface", "atoms_like_it_with_itself": 1, "bond_lengths_ang": {"Hf": [2.48], "surface Ti": [2.53]}, "height_over_the_clean_face's_outermost_heavy_atom_ang": 1.7, "binding_energy_eV": {"r²SCAN": 204.25, "HSE06": 204.31, "PBEsol": 204.27}, "shifts": [{"from": "free HfCl4's Cl bonded to Hf", "eV": {"r²SCAN": -1.88, "HSE06": -1.84, "PBEsol": -1.86}, "initial-state_part_in_r²SCAN_eV": -0.42, "final-state_part_in_r²SCAN_eV": -1.46}], "in_r²SCAN": {"bader_charge_without_and_with_the_hole_e": [-0.63, 0.06], "species'_gain_of_bader_electrons_with_the_hole": 0.28, "correction_for_the_hole's_images_already_included_eV": 3.38}}, {"line": "Cl 2p3/2", "atom": "Cl4", "which_is": "Cl in Cl2Hf, bonded to Hf", "atoms_like_it_with_itself": 1, "bond_lengths_ang": {"Hf": [2.34]}, "height_over_the_clean_face's_outermost_heavy_atom_ang": 2.7, "binding_energy_eV": {"r²SCAN": 203.92, "HSE06": 203.96, "PBEsol": 203.96}, "shifts": [{"from": "free HfCl4's Cl bonded to Hf", "eV": {"r²SCAN": -2.21, "HSE06": -2.19, "PBEsol": -2.18}, "initial-state_part_in_r²SCAN_eV": -1.02, "final-state_part_in_r²SCAN_eV": -1.19}], "in_r²SCAN": {"bader_charge_without_and_with_the_hole_e": [-0.61, 0.11], "species'_gain_of_bader_electrons_with_the_hole": 0.26, "correction_for_the_hole's_images_already_included_eV": 3.58}}, {"line": "O 1s", "atom": "O5", "which_is": "surface O bonded to 3 Ti, and to Hf of the species", "atoms_like_it_with_itself": 2, "bond_lengths_ang": {"Ti": [2.02, 2.02, 2.19], "species Hf": [2.24]}, "height_over_the_clean_face's_outermost_heavy_atom_ang": -1.2, "binding_energy_eV": {"r²SCAN": 535.84, "HSE06": 535.94, "PBEsol": 535.92}, "shifts": [{"from": "the substrate's own line", "eV": {"r²SCAN": 0.26, "HSE06": 0.29, "PBEsol": 0.25}, "initial-state_part_in_r²SCAN_eV": 0.03, "final-state_part_in_r²SCAN_eV": 0.23}], "in_r²SCAN": {"bader_charge_without_and_with_the_hole_e": [-1.29, -0.82], "range_of_the_like_atoms'_initial-state_shifts_from_this_one_eV": [0.0, 0.19], "correction_for_the_hole's_images_already_included_eV": 3.15}}, {"line": "Ti 2p3/2", "atom": "Ti6", "which_is": "surface Ti bonded to 5 O, and to Cl of the species", "atoms_like_it_with_itself": 3, "bond_lengths_ang": {"O": [1.82, 1.94, 2.01, 2.1, 2.15], "species Cl": [2.22]}, "height_over_the_clean_face's_outermost_heavy_atom_ang": -0.5, "binding_energy_eV": {"r²SCAN": 463.13, "HSE06": 463.33, "PBEsol": 462.74}, "shifts": [{"from": "the substrate's own line", "eV": {"r²SCAN": -0.27, "HSE06": -0.36, "PBEsol": -0.24}, "initial-state_part_in_r²SCAN_eV": -0.32, "final-state_part_in_r²SCAN_eV": 0.05}], "in_r²SCAN": {"bader_charge_without_and_with_the_hole_e": [2.25, 2.03], "range_of_the_like_atoms'_initial-state_shifts_from_this_one_eV": [0.0, 0.2], "correction_for_the_hole's_images_already_included_eV": 3.21}}, {"line": "O 1s", "atom": "O7", "which_is": "surface O bonded to 2 Ti, and to Hf of the species", "atoms_like_it_with_itself": 2, "bond_lengths_ang": {"Ti": [1.91, 2.05], "species Hf": [2.03]}, "height_over_the_clean_face's_outermost_heavy_atom_ang": 0.0, "binding_energy_eV": {"r²SCAN": 536.06, "HSE06": 536.15, "PBEsol": 536.14}, "shifts": [{"from": "the substrate's own line", "eV": {"r²SCAN": 0.48, "HSE06": 0.5, "PBEsol": 0.47}, "initial-state_part_in_r²SCAN_eV": 0.18, "final-state_part_in_r²SCAN_eV": 0.3}], "in_r²SCAN": {"bader_charge_without_and_with_the_hole_e": [-1.19, -0.75], "correction_for_the_hole's_images_already_included_eV": 3.19}}], "agreement_of_the_functionals": {"shifts_whose_sign_they_agree_on": 7, "shifts_whose_sign_they_disagree_on": 0, "their_mean_span": "0.06 eV, or 4% of the shifts' mean size"}, "clean_face's_top_atoms'_binding_energies_in_r²SCAN_eV": ["O bonded to 2 Ti, 0.0 Å deep: 535.58", "Ti bonded to 5 O, 0.9 Å deep: 463.26", "O bonded to 3 Ti, 0.6 Å deep: 535.92", "Ti bonded to 6 O, 1.4 Å deep: 463.46", "O bonded to 3 Ti, 1.4 Å deep: 535.66", "O bonded to 3 Ti, 2.4 Å deep: 536.18"], "structure": {"about": "In Å, with z along the outward normal. The atoms with lines are numbered, and the rest of the species and the slab's nearest atoms follow.", "cell_ang": [[11.325, 0.0, 0.0], [0.0, 10.247, 0.0], [0.0, 0.0, 26.0]], "atoms": ["Hf1 0.00 0.00 0.00", "Cl2 -3.73 2.40 0.88", "Cl3 0.00 2.28 0.96", "Cl4 0.01 -1.12 2.05", "O5 0.00 1.23 -1.87", "Ti6 3.79 3.32 -1.14", "O7 -1.91 -0.10 -0.68", "Cl 3.72 2.40 0.88", "O 3.74 5.06 -0.61", "Ti -1.98 -1.75 -1.63", "O 5.66 2.91 -1.46", "O 1.87 2.90 -1.53", "Ti 1.97 1.14 -2.31", "Ti -1.97 1.14 -2.31", "O 1.91 -0.10 -0.68", "O 3.77 4.37 -2.97", "O 3.77 1.42 -2.16", "Ti 0.00 3.36 -1.33", "O 0.00 -1.86 -1.17", "Ti -3.79 3.32 -1.15", "O -1.96 -0.79 -3.11", "O -1.87 2.90 -1.53", "O -3.77 1.42 -2.16", "O -3.79 -2.21 -1.37", "O 1.81 1.44 -4.17", "O -1.81 1.44 -4.17", "Ti 3.80 6.09 -2.08", "O -3.74 5.06 -0.61", "O 1.96 -0.79 -3.11", "Ti 1.98 -1.75 -1.63", "Ti 5.66 1.07 -2.19", "O 0.00 5.00 -0.62"]}, "run_times": ["the ground state of a slab in VASP, in PBEsol and then r²SCAN and then HSE06, with its answer to a field (149 atoms): 3,843 s on 16 vCPUs (AMD EPYC).", "a core hole of a slab in VASP, in PBEsol and then r²SCAN and then HSE06, 7 runs (149 atoms): 2,670 to 3,289 s each on 16 vCPUs (AMD EPYC, Intel Xeon)."]}